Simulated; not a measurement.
{"formula": "CsRbSeS", "space_group": "P3m1", "property": "relaxed structure and formation energy", "method": {"name": "r²SCAN+rVV10", "program": "dft"}, "notes": ["A learned potential took the relaxation's first steps, and DFT finished it. No distortion of lower symmetry was looked for, except any that an order of spins or orbitals brings, so the crystal may be unstable against one.", "The hull is built from a list of measured and predicted phases of these elements, in the same method. Most of those were relaxed by a learned potential and then loosely by DFT, which in a few left the potential's cell as it was.", "The formation energy is relative to bcc Cs, bcc Rb, trigonal Se and orthorhombic S₈.", "Our list of phases has no other structure of this formula, so none was compared.", "The gap in r²SCAN+rVV10 is typically 20 to 30% too narrow, by our tests."], "values": {"formation_energy_eV_per_atom": -1.113, "energy_above_hull_meV_per_atom": 28, "cohesive_energy_eV_per_atom": 2.96, "band_gap_eV": 1.39, "gap_is_direct": false, "least_direct_gap_eV": 1.82, "density_g_per_cm3": 3.57, "volume_Å3_per_atom": 38.33, "magnetic_order": "none", "dimensions_of_bonding": 3, "is_polar": true, "nearest_neighbours_Å": {"Se–S": 2.28, "Rb–S": 3.3, "Cs–S": 3.6}, "neighbours": {"Cs": "3 S at 3.60 Å and 3 Se at 3.70 Å", "Rb": "3 S at 3.30 Å and 3 Se at 3.38 Å", "Se": "1 S at 2.28 Å, 3 Rb at 3.38 Å and 3 Cs at 3.70 Å", "S": "1 Se at 2.28 Å, 3 Rb at 3.30 Å and 3 Cs at 3.60 Å"}, "lowest_mixture_of_other_formulas": [{"formula": "Cs2Se2", "space_group": "Pbam", "share_of_atoms": 0.5, "formation_energy_eV_per_atom": -1.179, "structure_is_by_analogy": true}, {"formula": "Rb2S2", "space_group": "P-62m", "share_of_atoms": 0.5, "formation_energy_eV_per_atom": -1.103, "structure_is_from": "the Materials Project"}], "energy_above_that_mixture_meV_per_atom": 28}, "structure": {"cell": {"a": 5.433, "c": 5.998}, "sites": [["Cs", "1a", 0, 0, 0], ["Rb", "1b", "1/3", "2/3", 0.466], ["Se", "1c", "2/3", "1/3", 0.6744], ["S", "1c", "2/3", "1/3", 0.2938]], "relaxed_in": "r²SCAN+rVV10", "before_relaxation": {"source": "a calculated one from the Alexandria database", "space_group": "P3m1", "cell": {"a": 5.511, "c": 6.25}, "sites": [["Cs", "1a", 0, 0, 0], ["Rb", "1b", "1/3", "2/3", 0.4745], ["Se", "1c", "2/3", "1/3", 0.673], ["S", "1c", "2/3", "1/3", 0.3049]]}}, "notes_on_the_results": {"notes": ["No moments survive from a start with parallel spins.", "The band gap is indirect, from M to A. The least direct gap lies at A."], "on_the_method": {"known_error": "On compounds with a large volume per atom in our tests, it missed measured formation enthalpies by 0.06 eV per atom and volumes by 1.7% on average. Its competing phases and elements may have used any of our builds. Put on one zero, their energies agreed within 0.13 meV per atom in nine of ten, but about one magnetic run in fifty ended in another state."}}, "run_times": {"relaxation_and_ground_state": ["The learned potential PET-MAD, first guess at the structure, which DFT may not use (4 atoms): 11 s on 4 vCPUs (AMD EPYC).", "r²SCAN+rVV10 single point (4 atoms, 72 k-points, spin-polarised): 9 s on 4 vCPUs (Intel Xeon).", "r²SCAN+rVV10 relaxation, 2 runs (4 atoms): 5 s (336 k-points, 2 steps) and 6 s (72 k-points, 6 steps) on 4 vCPUs (AMD EPYC).", "r²SCAN+rVV10 single point with band energies, 3 runs (4 atoms, 72 k-points): from 3 s (bands at 9 k-points) to 7 s (bands at 20 k-points) on 4 vCPUs, summing to 16 s.", "Together these used 3.1 vCPU-minutes."]}}